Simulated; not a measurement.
{"formula": "ZnInAlO4", "space_group": "Cmcm", "property": "vacancy", "of": {"defect": "In vacancy", "ends_as": "another defect, in which one Al atom has moved into the empty site", "charge": 0}, "method": {"name": "r²SCAN supercell, relaxed in a fixed cell", "program": "dft", "known_error": "In 25 pure metals the vacancy's energy was 0.3 eV from the measured one on average and up to 1.1 eV off, and five vacancies other than O's in compounds with a gap were 0.2 to 1.1 eV too low; no alloy or metallic compound was checked, and of magnetic compounds only two oxides, whose O vacancies were 0.3 and 0.9 eV too high."}, "notes": ["It is in a supercell of 112 atoms that repeats every 11.5 Å.", "In the compound the chemical potential of In is at most its element's, and wherever it is lower, the vacancy costs less by as much.", "Only the neutral defect was calculated, though in a crystal with a gap a charged one may cost less.", "The remaining notes are on the crystal's structure and ground state.", "The gap of an oxide of Zn, Cd, In or tetravalent Sn in r²SCAN is often half the real one."], "caution": "Some of these results are doubtful; see the notes after them.", "structure": {"cell": {"a": 5.771, "b": 8.797, "c": 6.348}, "sites": [["Zn", "4c", 0, 0.3353, 0.25], ["In", "4a", 0, 0, 0], ["Al", "4c", 0, 0.6494, 0.25], ["O", "8f", 0, 0.2409, 0.5213], ["O", "8g", 0.2355, 0.5143, 0.25]], "relaxed_in": "r²SCAN", "starting_structure": "a calculated one from the Alexandria database"}, "values": {"formation_energy_with_its_atom_put_in_its_element_eV": 7.86, "the_same_with_no_atom_moved_eV": 10.48, "element_as": "tetragonal In (space group I4/mmm)", "change_of_net_moment_muB": null}, "ground_state": {"method": "r²SCAN", "program": "dft", "energy_above_hull_meV_per_atom": 92, "magnetic_order": "none"}, "notes_on_the_results": {"notes": ["Relaxing moves the nearest atoms: 6 O by 0.12 to 0.29 Å inwards. One Al atom has left its own site and ends in the empty one. The distances that shorten by 0.4 Å or more, to under 3.6 Å, are 1 Al–O from 5.48 to 1.89 Å, 2 Al–O from 3.55 to 1.96 Å, 2 Al–O from 4.60 to 2.04 Å, 6 O–Zn from 3.27 to 2.09 Å, 1 Al–In from 5.67 to 3.13 Å, 2 In–Zn from 3.60 to 3.15 Å and 15 more, which may include new bonds. Further out, 2 Zn and 1 Al move by 1.5 to 3.6 Å.", "It has no moment in this cell, where both spins share an odd number of electrons equally, though a lone vacancy would have at least one unpaired. A state with 3.0 μB lies 0.12 eV lower in this cell. It was set aside, since it lies higher once each has its estimated correction for band filling. That estimate is rough for such a vacancy, so its moment is unsure. The crystal's gap in r²SCAN is 2.22 eV, and the vacancy leaves 3.0 holes in the valence band or near it. Electrons or holes crowd the band of so small a cell, and an estimate of that, 0.47 eV, has been taken off the energy. Even so, the vacancy's energy can lie 0.5 eV from a lone one's.", "Many real oxides, nitrides and halides trap a hole on one or two anions beside a cation's vacancy, and a functional without exact exchange tends to spread it. So such a vacancy's empty levels may lie much deeper in the gap, and nothing here shows that it is a shallow acceptor.", "A learned potential (PET-OMat) gave DFT its first guess, and found no other low minimum by pushing the atoms around this vacancy. Six further starting structures for DFT had a new bond between two of the vacancy's anions, or one anion moved into the empty site. Those gave no clearly lower form. The potential also relaxed nearby atoms of other elements into the empty site. Only its lowest result was a further starting structure for DFT, with one Al moved in from 3.5 Å away. That led to the lowest form. No run began with a new bond between the anions around the site that the Al left, which might lower the form with the moved Al. A form with the site still empty could persist behind a barrier, which wasn't calculated. Such a search can miss a still lower form. Also relaxed: the same site from its first guess, 1.33 eV higher (its largest move is O's 0.19 Å); the same site from a starting structure with bonded anions, 2.61 eV higher (its largest move is O's 1.14 Å and its shortest new contact is O–O at 1.51 Å); the same site from a starting structure with bonded anions, 2.75 eV higher (its largest move is O's 1.24 Å and its shortest new contact is O–O at 1.50 Å); the same site from a starting structure with an anion in the empty site, 2.92 eV higher; the same site from a starting structure with an anion in the empty site, 3.16 eV higher; the same site from a starting structure with bonded anions, 3.22 eV higher. Part of that comparison is only on the relaxation's coarser k-points."]}, "run_times": {"this_property": ["The learned potential PET-OMat, relaxations of a supercell with a vacancy (111 atoms, 1 defect position): 81 s on 16 vCPUs (AMD EPYC).", "r²SCAN relaxation in a fixed cell, 14 runs (111 atoms, 8 k-points): from 18 s (5 steps) to 6.1 min (spin-polarised, 10 steps) on 16 vCPUs, summing to 29 min.", "r²SCAN single point, 18 runs (111 atoms, spin-polarised): from 18 s to 3.6 min (both of those: 8 k-points) on 16 vCPUs, summing to 27 min.", "r²SCAN single point, 7 runs: from 10 s (14 atoms, 64 k-points) to 8.7 min (111 atoms, 8 k-points, spin-polarised) on 4 vCPUs, summing to 26 min.", "r²SCAN relaxation in a fixed cell, 3 runs (8 k-points): from 53 s (112 atoms, 11 steps) to 4.1 min (111 atoms, spin-polarised, 6 steps) on 16 vCPUs (Intel Xeon), summing to 8.2 min.", "Together these used 19 vCPU-hours.", "Its runs, timed or not, include those on the perfect crystal, but not any shared ones behind its element's energy.", "Besides those, the learned potential PET-OMat, relaxations with an atom of another element moved into the empty site: 26 min on 16 vCPUs (AMD EPYC), for 64 vacancies at once."]}}